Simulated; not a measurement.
{"formula": "Ta2O5", "space_group": "C2/m", "property": "refractive index and optical absorption", "method": {"name": "r²SCAN by independent particles, moved to HSE06's gap, without excitons, local fields, phonons or spin–orbit coupling", "program": "dft", "known_error": "In our tests on 54 crystals with direct gaps over 1.2 eV, it missed the refractive index measured below the gap by 3% on average, while Abbe numbers were about a quarter too high, and absorption near the edge was often only half the measured."}, "notes": ["The onsets share the error of HSE06's gap. In our tests on 35 oxides of early transition metals to which it gave over 4 eV, HSE06's gap was always wider than the measured one, mostly an edge of absorption, by 1.0 eV on average.", "Coordinates of k are in the reciprocal axes of the conventional cell.", "The remaining notes are on the crystal's structure and ground state.", "In a wide-gap oxide of Ti, V, Nb, Ta, Mo or W, the gap in r²SCAN is typically 0 to 15% below the measured edge of absorption, by our tests."], "caution": "The crystal's structure or ground state is in some doubt; see the notes after the results.", "structure": {"cell": {"a": 8.446, "b": 6.765, "c": 5.602, "beta": 130}, "sites": [["Ta", "4i", 0.2798, 0, 0.379], ["O", "2a", 0, 0, 0], ["O", "4f", 0.25, 0.25, 0.5], ["O", "4i", 0.4109, 0, 0.2143]], "relaxed_in": "r²SCAN", "starting_structure": "a calculated one from the Alexandria database"}, "values": {"refractive_index_at_long_wavelengths": 1.86, "electronic_permittivity": 3.45, "refractive_index_at_589_nm": 1.9, "refractive_index_at_589_nm_by_polarisation": {"at 16° from c": 1.83, "along b": 1.88, "at 24° from a": 1.98}, "birefringence_at_long_wavelengths": 0.141, "birefringence_at_589_nm": 0.15, "abbe_number": 30, "onset_of_direct_absorption_at_1_per_μm_eV": 4.91, "onset_above_band_gap_eV": 0.2, "onset_of_direct_absorption_at_10_per_μm_eV": 5.28, "direct_absorption_at_589_nm_per_μm": 0, "efficiency_of_an_ideal_solar_cell_0.5_μm_thick_by_direct_absorption_percent": 0.0}, "measured": ["Measured on Ta2O5 (phase not stated): electronic permittivity 4.84 (refractive index squared).", "Measured on Ta2O5 (phase not stated): electronic permittivity 4.84 (from refractive index squared).", "Measured on Ta2O5 (phase not stated): refractive index 2.27 (at 488 nm).", "Measured on Ta2O5 (phase not stated): refractive index 2.24 (single crystal, at 514.5 nm).", "Measured on Ta2O5 (phase not stated): refractive index 2.28 (at 400 nm)."], "ground_state": {"method": "r²SCAN", "program": "dft", "energy_above_hull_meV_per_atom": 152, "magnetic_order": "none"}, "notes_on_the_results": {"notes": ["Every transition is moved up by 1.03 eV, which makes the least direct gap 4.88 eV, as in HSE06. The band gap in HSE06 is 4.71 eV, and without phonons nothing is absorbed between the two.", "The transition across r²SCAN's least direct gap, at the zone-boundary point k = (1, 0, −0.5), is allowed: its Kane energy 2|p|²/m is 1.11 eV, as a mean over polarisations.", "Some polarisation reaches 1 per μm at 4.88 eV, and at 5.26 eV all of them do, a spread of 0.38 eV. The first polarisation lies nearly perpendicular to the ab plane and the last at 5° from a, 88° apart.", "Up to 12 eV, the mean ε₂, smoothed, has peaks of 3.3 at 5.8 eV and 4.9 at 7.5 eV.", "The remaining notes are on the crystal's structure and ground state.", "The crystal lies 152 meV per atom above another structure of this formula, one built by analogy with a form of Nb₂O₅, in space group C2/c."]}, "run_times": {"this_property": ["HSE06 single point with band energies (7 atoms, 45 k-points, bands at 6 k-points): 9 s on 16 vCPUs (AMD EPYC).", "r²SCAN single point with independent-particle optics, 2 runs (7 atoms, 5×5×5 k-mesh): 10 s (1 k-point for the optics, 25 empty bands) and 2.8 min (36 empty bands) on 4 vCPUs (AMD EPYC).", "Together these used 14 vCPU-minutes."]}}